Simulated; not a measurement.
{"formula": "LaIr2B2C", "space_group": "I4/mmm", "property": "Raman spectrum", "method": {"name": "harmonic modes at Γ, from force constants by perturbation theory in r²SCAN", "program": "The DFT code, with our own scripts for the modes and their symmetries", "known_error": "In our tests on 8 metals, half of 23 measured Raman lines were met within 2.1%, but three were 13 to 15% off."}, "notes": ["Only a few kinds of bond are examined in naming a mode's motion, so it may also stretch others.", "The lines' areas aren't calculated.", "The k-points can move a metal's low modes far: in our tests a denser mesh raised one by half in one metal, and made a large imaginary one real in another.", "The values leave out spin–orbit coupling."], "caution": "Some of these results are doubtful; see the notes after them.", "values": {"lines_allowed_by_symmetry": 4, "strongest_line_cm-1": null, "strongest_line_percent_of_area": null, "strongest_line_efficiency_1e-9_per_cm_per_sr": null, "total_efficiency_1e-9_per_cm_per_sr": null, "lines": [{"frequency_cm-1": 133, "symmetry": "B1g", "kinetic_energy_and_motion": "Ir 100%"}, {"frequency_cm-1": 160, "symmetry": "Eg", "kinetic_energy_and_motion": "Ir 97%"}, {"frequency_cm-1": 436, "symmetry": "Eg", "kinetic_energy_and_motion": "B 97%; turns B₂C groups"}, {"frequency_cm-1": 792, "symmetry": "A1g", "kinetic_energy_and_motion": "B 100%; stretches B–C symmetrically"}], "optical_modes_by_where_symmetry_allows_them": {"Raman": "A1g + B1g + 2Eg", "infrared": "3A2u + 3Eu"}}, "structure": {"cell": {"a": 3.875, "c": 10.494}, "sites": [["La", "2a", 0, 0, 0], ["Ir", "4d", 0, 0.5, 0.25], ["B", "4e", 0, 0, 0.3555], ["C", "2b", 0, 0, 0.5]], "relaxed_in": "r²SCAN", "starting_structure": "a calculated one from the Materials Project"}, "ground_state": {"method": "r²SCAN", "program": "dft", "energy_above_hull_meV_per_atom": 68, "magnetic_order": "none"}, "notes_on_the_results": {"notes": ["In r²SCAN the crystal has no gap, so any laser would be in resonance.", "A separate calculation of its harmonic spectrum, by frozen waves, found no imaginary mode at its own wavevectors."]}, "run_times": {"this_property": ["r²SCAN DFPT Γ-point phonons with their ground state (6 atoms, 1,125 k-points): 2.2 min on 16 vCPUs (AMD EPYC)."]}}